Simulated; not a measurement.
{"series": "The residual resistivity of NiAl (CsCl type) with P on sites of Al", "what_changes": "their number", "about": "These values are gathered from the members' own records, and the series may have further members that aren't given here. A pair of members is compared in the methods that have both. The methods disagree on it if two put it in opposite orders, each by more than any stated margin, and it's otherwise too close to tell if one is within that margin. Signs are counted likewise. A percentage is null where the mean size is within the margin. Agreement between methods doesn't show that they're right.", "quantities": [{"quantity": "the residual resistivity, in µΩ·cm", "methods_and_checks": ["The Kubo–Greenwood formula on plane-wave DFT in VASP, with our own extrapolation from an added scattering rate η to none, in three random supercells of about 200 sites, with their atoms at rest after relaxations by a learned potential and then PBEsol. The cells' scatter leaves a value unsure by several per cent or more, in all the methods alike, so close members' order is unsure. We didn't calculate whether a crystal would hold so much disorder. We compared about 680 of our results with about 3 defects for each 100 sites, in PBEsol, with the dilute limit by another method and program, which they needn't match exactly. In hosts with ample carriers, about 530 defects with no spin gave a median of 0.99 times that limit, with four fifths between 0.78 and 1.22 times, and all between 0.3 and 2.5. Another 70 weak scatterers, whose limit is under 5 µΩ·cm, gave 0.8 to 2.3 times, and 34 that were run with spin 0.2 to 1.9. In semimetals and other hosts with few carriers, 46 gave 0.1 to 3.3 times. That leaves out the cases that we call unresolved and ten whose guests lay in another place, and no larger amount was compared. The functionals share these errors, so their spread is no bound on them. This method narrowly passed its lab check on crystals. r²SCAN (or PBEsol, for three with moments) was off by a factor of 1.32 on average, where our limit for passing is 1.35, against the measured residual resistivities of 21 crystals with 2 to 26% of vacancies or solutes. It gave 0.6 to 1.3 times the measured value, but 3.5 times for one nitride whose perfect crystal is unstable. It put in the right order all ten pairs that differ only in amount, and whose measured values differ by over 20%. None had interstitials or exchanged atoms, and none was of NiAl, TiN, Ru, Mo, Rh or Ir."], "members": [{"member": "2.8 for each 100 of all its sites, which is 6% of its Al sites", "r²SCAN": 7.2, "PBEsol": 7.2, "LDA": 7.3}, {"member": "6.1 for each 100 of all its sites, which is 12% of its Al sites", "r²SCAN": 22.7, "PBEsol": 22.6, "LDA": 22.4}, {"member": "11.8 for each 100 of all its sites, which is 24% of its Al sites", "note": "In the relaxation up to 14 of a cell's atoms on sites moved by over 0.6 Å, so many of its defects may have changed their form, and the name says only how they began. A relaxation stopped early, with forces of up to 0.11 eV/Å and pressures of up to 0.4 GPa.", "r²SCAN": 68.3, "PBEsol": 67.7, "LDA": 67.2}], "agreement": {"margin": 2.0, "all methods": {"on_each_member's_sign": {"agree": 3, "disagree": 0}, "on_each_pair's_order": {"agree": 3, "disagree": 0}}, "PBEsol against r²SCAN": {"on_each_member's_sign": {"agree": 3, "disagree": 0}, "on_each_pair's_order": {"agree": 3, "disagree": 0}, "mean_difference": -0.233, "mean_absolute_difference_as_percent_of_the_mean_size": 0.7, "mean_absolute_difference_in_changes_between_members_as_percent_of_their_mean_size": 1.0}, "LDA against r²SCAN": {"on_each_member's_sign": {"agree": 3, "disagree": 0}, "on_each_pair's_order": {"agree": 3, "disagree": 0}, "mean_difference": -0.433, "mean_absolute_difference_as_percent_of_the_mean_size": 1.5, "mean_absolute_difference_in_changes_between_members_as_percent_of_their_mean_size": 2.0}}}]}